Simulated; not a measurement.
{"material": "A free film of monoclinic (P2₁/c) HfO2 with (011) faces, 4 layers of cations thick, at its crystal's own lattice, bare", "series": ["A free film of monoclinic (P2₁/c) HfO2 with (011) faces, at its crystal's own lattice, bare. What changes is the thickness.", "A free film of a compound in the phase monoclinic (P2₁/c) with (011) faces, 4 layers of cations thick, at its crystal's own lattice, bare. What changes is the compound.", "A free film of HfO2 with faces that come from the fluorite cube's {110}, 4 layers of cations thick, at its crystal's own lattice, bare. What changes is the phase and its face."], "method": "Plane-wave PAW DFT in VASP 6.6.1, with static nuclei and a 600 eV cutoff, on a neutral periodic film of Hf8O16 with 14 Å of vacuum and a dipole correction. It was cut from the crystal's r²SCAN+rVV10 structure (indexed on a cell of 5.087, 5.183 and 5.249 Å at 90.0°, 99.3° and 90.0°), with a face of 5.087 × 7.377 Å at 83.4°. Energies are on a 3×1 k-mesh that is shifted off Γ. Levels are on a 2×2 one with Γ, which can miss a band's edge, and so are HSE06's energies, as differences from r²SCAN+rVV10's. One-shot HSE06 is HSE06's energy and levels on r²SCAN+rVV10's orbitals, without self-consistency. There is no vibrational energy, substrate or electrode. The learned potential PET-MAD, with an electrostatic term of ours, relaxed 408 arrangements of a face on 2 cuts of the crystal, with the inside held, and then 29 whole films. It also relaxed 4 starts made from the forms that like films take at another thickness or strain, in a smaller cell or in a like compound. With steps from PET-MAD, r²SCAN+rVV10 relaxed 1 structure. No larger cell was searched, and no other phase unless this film or a like one fell into it. Every atom was free, with no symmetry. The other functionals' values are single points on that structure and on its crystal's. By our own marks, a film keeps its phase if at most a twentieth of its middle layers' bonds break, as few are new, and as vectors they lie within 0.42 Å of the crystal's on average. A bond that moves by over 1.2 Å counts as broken.", "known_errors": ["r²SCAN+rVV10's bare surface energies, as means over Wulff shapes, against 17 measured on oxides, nearly all by calorimetry on powders: 28% off on average (our mark is 25%), and 7 are too large in size; the changes between them are 79% off (mark 50%), and 37 of 49 go the right way. This missed our marks. The measurements disagree too: monoclinic ZrO2 has 3.45 J/m² by its heat of solution (Radha et al., 2009), and 1.93 by that of adsorbing water (Drazin and Castro, 2015).", "r²SCAN+rVV10's shifts of the outer atoms, against 18 from diffraction on TiO2, Al2O3, MgO and ZnO: 64% off on average (our mark is 40%), and 12 are too large in size; 16 of 18 have the right sign. This missed our marks.", "The crystals' ionisation energies in HSE06, one-shot or self-consistent, against 9 from photoemission on oxides and GaN: 7% off on average (our mark is 10%), and 3 are too large in size; the changes between them are 71% off (mark 50%), and 24 of 27 go the right way. This missed our marks.", "A search with twice the effort, from another seed, found a lower form, by over 0.02 J/m², in 0 of 40 bare films that keep their phase. The largest gain was 0.00 J/m², or 0% of their mean surface energy.", "The records give the forms so found, but a film with no such start may have missed as much.", "In PBEsol, Quantum ESPRESSO's energies for each area differ from VASP's by 1.1% on average, in 82 of our bare films.", "On average over the 348 of our bare HfO2 films that had both, one-shot HSE06 differs from self-consistent HSE06 by 0.3% in the energy for each area, +0.05 eV (+0.6%) in the ionisation energy and +0.13 eV (+2.5%) in the gap.", "Another code, our DFT code, with its own PAW files, puts the polar, antipolar and tetragonal crystals' r²SCAN+rVV10 energies over the monoclinic's within 2.1 meV per cation of VASP's, and within 3.5%."], "thickness_at_the_crystal's_density_nm": 0.73, "r²SCAN+rVV10_phase": "Of the 34 bonds that its middle has as cut, it has broken 0, and it has made 0 new. As vectors they lie 0.18 Å from the crystal's. The coordination there is 6.4. So it keeps its phase.", "energies": {"about": "The film's energy over that of its crystal, for the area of its two faces, so it's their mean.", "surface_energy_J_per_m2": {"r²SCAN+rVV10": 1.907, "r²SCAN": 1.682, "PBEsol": 1.564, "LDA": 1.757, "one-shot HSE06": 1.541, "HSE06": 1.536, "spread_as_percent_of_the_main_value": 19}, "the_compound's_usual_phase": "monoclinic (P2₁/c)", "the_film's_energy_over_that_phase's_crystal_meV_per_cation": {"r²SCAN+rVV10": 1109.2, "r²SCAN": 978.3, "PBEsol": 909.9, "LDA": 1022.0, "one-shot HSE06": 896.4, "HSE06": 893.4}}, "r²SCAN+rVV10_stress": {"about": "The film's stress beyond its crystal's, as the mean of its two faces. It's positive where a face would shrink, and x is along the cell's first axis.", "surface_stress_N_per_m": {"xx": -2.35, "yy": 1.57, "xy": 0.53}}, "levels_eV": {"the_top's_vacuum_over_the_bottom's": {"r²SCAN+rVV10": 0.0, "r²SCAN": 0.0, "PBEsol": 0.0, "LDA": 0.0, "HSE06": 0.0}, "about_the_edges": "Against the vacuum beside each face. The film's own edges are its last filled and first empty levels, wherever in the film they lie. The crystal's edges are those of the bulk, placed by the mean potential at the middle layers' cations, so they leave out surface states and confinement.", "the_film's_own_edges": {"r²SCAN+rVV10": {"top": {"ionisation_energy": 6.46, "electron_affinity": 1.86}, "bottom": {"ionisation_energy": 6.46, "electron_affinity": 1.86}, "gap": 4.6}, "one-shot HSE06": {"top": {"ionisation_energy": 7.22, "electron_affinity": 1.64}, "bottom": {"ionisation_energy": 7.22, "electron_affinity": 1.64}, "gap": 5.58}, "HSE06": {"top": {"ionisation_energy": 7.16, "electron_affinity": 1.69}, "bottom": {"ionisation_energy": 7.16, "electron_affinity": 1.69}, "gap": 5.47}}, "the_crystal's_edges": {"r²SCAN+rVV10": {"top": {"ionisation_energy": 6.39, "electron_affinity": 1.84}, "bottom": {"ionisation_energy": 6.39, "electron_affinity": 1.84}, "gap": 4.56}, "one-shot HSE06": {"top": {"ionisation_energy": 7.13, "electron_affinity": 1.37}, "bottom": {"ionisation_energy": 7.13, "electron_affinity": 1.37}, "gap": 5.75}, "HSE06": {"top": {"ionisation_energy": 7.06, "electron_affinity": 1.41}, "bottom": {"ionisation_energy": 7.06, "electron_affinity": 1.41}, "gap": 5.65}}}, "r²SCAN+rVV10_structure": {"about": "Coordinations are Hoppe's effective ones, with their weighted bond lengths. An anion's charge is Bader's, with its hydrogens'. A face's anions are those down to 1.2 Å under its outer layer of cations.", "space_group_within_0.05_A": "P-1", "its_cut_leaves_two_like_faces": true, "the_crystal": {"coordination": 6.8, "bond_A": 2.125, "bader_charge_e": 2.65, "anions": ["4 O on 3 cations at 2.08 Å, -1.30 e", "4 O on 4 cations at 2.19 Å, -1.35 e"]}, "layers_of_cations_from_the_top": {"coordination": [5.3, 6.4, 6.4, 5.3], "bond_A": [2.06, 2.113, 2.113, 2.06], "bader_charge_e": [2.58, 2.63, 2.63, 2.58]}, "spacings_between_them_A": [1.191, 2.41, 1.191], "their_changes_from_the_crystal's_percent": [-21.9, 12.6, -21.9], "each_face's_anions_and_any_foreign_ones_inside": {"top": ["1 O on 2 cations at 1.96 Å, -1.21 e", "4 O on 3 cations at 2.11 Å, -1.32 e"], "bottom": ["1 O on 2 cations at 1.96 Å, -1.21 e", "4 O on 3 cations at 2.11 Å, -1.32 e"]}, "cell_A": [[5.087, 0.0, 0.0], [0.849, 7.328, 0.0], [0.0, 0.0, 20.1]], "fractional_positions": {"O": "0.4187 0.4922 0.6514; 0.9917 0.1236 0.6413; 0.9084 0.6459 0.6355; 0.4002 0.8521 0.5989; 0.5563 0.1651 0.5884; 0.0776 0.3659 0.5464; 0.9574 0.8820 0.5365; 0.6036 0.5053 0.5314; 0.4746 0.0021 0.4686; 0.1208 0.6254 0.4635; 0.0006 0.1415 0.4536; 0.5219 0.3424 0.4116; 0.6779 0.6554 0.4012; 0.1698 0.8615 0.3645; 0.0864 0.3839 0.3587; 0.6594 0.0152 0.3486", "Hf": "0.7656 0.9168 0.6202; 0.7584 0.3832 0.6182; 0.2452 0.6167 0.5726; 0.2272 0.0907 0.5473; 0.8510 0.4168 0.4527; 0.8331 0.8907 0.4274; 0.3198 0.1243 0.3818; 0.3126 0.5906 0.3798"}}, "run_times": ["a crystal's r²SCAN+rVV10 relaxation in VASP, with steps from PET-MAD, 3 runs (12 to 24 atoms): 415 to 482 s each on 16 vCPUs (AMD EPYC).", "a search of the faces with the learned potential PET-MAD, 3 runs (24 atoms): 70 to 125 s each on 16 vCPUs (AMD EPYC, Intel Xeon).", "a film's r²SCAN+rVV10 relaxation in VASP, with steps from PET-MAD (24 atoms): 233 s on 16 vCPUs (Intel Xeon).", "relaxations with the learned potential PET-MAD, 3 runs (24 atoms): 20 to 33 s each on 8 vCPUs (AMD EPYC).", "a film's single points in VASP, in r²SCAN+rVV10, r²SCAN, PBEsol and the LDA, with Bader's charges by critic2 (24 atoms): 317 s on 16 vCPUs (Intel Xeon).", "a film's one-shot HSE06 single point in VASP, after one in r²SCAN+rVV10 (24 atoms): 246 s on 16 vCPUs (Intel Xeon).", "a film's HSE06 single point in VASP, after one in r²SCAN+rVV10 (24 atoms): 1,559 s on 16 vCPUs (AMD EPYC).", "a crystal's single points in VASP, in r²SCAN+rVV10, r²SCAN, PBEsol and the LDA, with Bader's charges by critic2 (12 atoms): 224 s on 8 vCPUs (AMD EPYC).", "a crystal's one-shot HSE06 single point in VASP, after one in r²SCAN+rVV10, 2 runs (12 atoms): 135 to 172 s each on 8 vCPUs (AMD EPYC).", "a crystal's HSE06 single point in VASP, after one in r²SCAN+rVV10, 2 runs (12 atoms): 583 to 598 s each on 32 vCPUs (AMD EPYC).", "a crystal's single points in VASP, in r²SCAN+rVV10, r²SCAN, PBEsol and the LDA, with Bader's charges by critic2 (12 atoms): 176 s on 16 vCPUs (AMD EPYC).", "a crystal's r²SCAN+rVV10 relaxation in VASP, with steps from PET-MAD, 6 runs (12 atoms): 264 to 519 s each on 8 vCPUs (AMD EPYC)."]}